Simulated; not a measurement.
{"formula": "LaGa3SnS7", "space_group": "P2_1/c", "property": "band gap", "method": {"name": "HSE06, without phonons or spin–orbit coupling, but for the values that name the coupling", "program": "dft", "known_error": "In our tests on 150 semiconductors to which it gave 1 to 4 eV, HSE06 missed the measured gap by 0.3 eV on average, and was up to about 1 eV too narrow in ionic ones."}, "notes": ["The change that spin–orbit coupling makes to the gap is from HSE06 made self-consistent with it.", "Coordinates of k are in the reciprocal axes of the conventional cell."], "structure": {"cell": {"a": 11.426, "b": 9.694, "c": 12.269, "beta": 121.35}, "sites": [["La", "4e", 0.0766, 0.0084, 0.2388], ["Ga", "4e", 0.0916, 0.7139, 0.0371], ["Ga", "4e", 0.2781, 0.117, 0.643], ["Ga", "4e", 0.3724, 0.0304, 0.1544], ["Sn", "4e", 0.4479, 0.7211, 0.9764], ["S", "4e", 0.084, 0.7079, 0.2133], ["S", "4e", 0.1006, 0.189, 0.6628], ["S", "4e", 0.1545, 0.5609, 0.5301], ["S", "4e", 0.2374, 0.5713, 0.0177], ["S", "4e", 0.3257, 0.226, 0.0353], ["S", "4e", 0.379, 0.0472, 0.3408], ["S", "4e", 0.4461, 0.0638, 0.8447]], "relaxed_in": "r²SCAN", "starting_structure": "a calculated one from the Open Quantum Materials Database"}, "values": {"band_gap_eV": 3.04, "gap_type": "direct", "valence_top_at": "zone-boundary point k = (0.5, 0, 0)", "conduction_bottom_at": "zone-boundary point k = (0.5, 0, 0)", "least_direct_gap_eV": 3.04, "band_gap_with_spin_orbit_eV": 3.02, "least_direct_gap_with_spin_orbit_eV": 3.02}, "ground_state": {"method": "r²SCAN", "program": "dft", "energy_above_hull_meV_per_atom": 4, "band_gap_eV": 2.55, "band_gap_with_spin_orbit_eV": 2.53, "magnetic_order": "none"}, "run_times": {"this_property": ["HSE06 single point with band energies, 2 runs (48 atoms, 6 k-points): 37 s (bands at 1 k-point) and 49 s (bands at 6 k-points) on 32 vCPUs (AMD EPYC).", "HSE06+SOC single point with band energies (48 atoms, 6 k-points, bands at 1 k-point): 3.7 min on 32 vCPUs (AMD EPYC).", "Together these used 2.7 vCPU-hours."]}}